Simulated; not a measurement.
{"material": "amorphous SiO₂/largely crystalline HfO₂ with an oxide layer of 75% Mo and 25% Sc", "family": "dipole layers between amorphous silica and largely crystalline hafnia", "design": {"dopant": "Sc", "codopant": "Mo", "share": 75}, "added_cations_1e14_per_cm2": {"Mo": 5.44, "Sc": 1.81}, "method": "Learned potentials made this structure. NEP89 quenched the two films, and PET-MAD relaxed them, and then, with every mass set to 25 u, melted the middle of the stack at 5000 K, held it at 3200 K for 4.5 ps, cooled it to 1400 K in 9 ps and then to 100 K, and relaxed it. r²SCAN at 500 eV (PAW, Γ point, dipole correction) then relaxed it for up to 12 steps, towards 0.12 eV/Å. Atoms tagged 0 stayed where the potentials put them, and those tagged 2 moved as one body. The undoped stacks' and crystalline oxides' values were calculated beforehand in the DFT code, with the same PAW files. A threshold shift is the vacuum step of a blank, which is the same stack with a layer of HfO₂, less this stack's.", "check_against_measurements": "This method missed its check: for six elements, differences between mean shifts were 0.32 V off, where 0.25 was allowed and predicting no change gives 0.44. That supports a large change's direction, and not its size. The other quantities are unchecked. No measured shift was compared for Mo. Measured with Sc alone, in other stacks: −0.05 V for a whole film of its oxide, with fixed charge taken out (Adachi et al., ECS Transactions 11(4), 157, 2007).", "limits": "There is no silicon channel, gate metal or fixed charge, and the layer was put at the interface by hand. The potentials have no explicit long-range electrostatics. PET-MAD's energies favour large dipoles more than r²SCAN's do, so it probably exaggerates differences between layers. The slab's free faces can set its gap. The melt's height is fixed by an assumed volume for each oxide, which the added thickness mostly repeats.", "note": "This is one small glass. Its step scatters from glass to glass by 0.6 to 1.2 V, depending on the layer, so only the mean of many is a prediction. A state's shares are as the DFT code divides it among the atoms, and another division would give other shares.", "zero_of_the_shifts": "The blank only adds HfO₂ to HfO₂, which should shift nothing, yet its vacuum step lies 0.26 ± 0.05 V from that of the stack with no layer, for an unknown cause. So the zero of these shifts is unsure by about that much, and those from the blank were mostly more negative than the measured ones. This layer's mean shift is negative from the blank and positive from the stack with no layer, so the calculation doesn't show which way it moves a threshold.", "threshold_shift_of_all_cells_V": {"mean": -0.142, "standard_error": 0.07, "cells": 127, "mean_from_the_stack_with_no_layer": 0.121}, "r2SCAN": {"vacuum_step_hafnia_less_silica_eV": -0.806, "slab_gap_eV": 2.483, "highest_filled_state_shares": {"Si": 0.0, "O": 0.95, "Hf": 0.05, "Mo": 0.0, "Sc": 0.0}, "lowest_empty_state_shares": {"Si": 0.0, "O": 0.39, "Hf": 0.03, "Mo": 0.56, "Sc": 0.02}, "threshold_shift_V": -0.155, "largest_force_left_eV_per_angstrom": 0.098, "dopants": {"Mo": {"effective_coordination_number": 3.9, "oxygen_bond_angstrom": 1.78, "share_of_its_oxygens_on_Si": 0.2, "share_of_its_oxygens_on_Hf": 0.4}, "Sc": {"effective_coordination_number": 4.89, "oxygen_bond_angstrom": 2.09, "share_of_its_oxygens_on_Si": 0.0, "share_of_its_oxygens_on_Hf": 0.64}}, "Si_O_Si_bridges": 45, "oxygens_on_one_Si": 6, "O_O_bonds": 0}, "structure_from_the_learned_potentials": {"cell_angstrom": [10.5, 10.5, 30.0], "elements": "Si O Si O O Si Si O Si O O O O Si O Si O O O O Si O Si O O Si Si Si O O O O Si O O Si O O O Si O O O Si O Si O O O O O O O Si Si O O O O O O O Si Si Si O Si O O Si O O Hf Hf Hf Hf Hf O O O Hf Hf O Hf Hf O O O O O O Hf O O O O O O Hf Hf O Hf O O O O O O Hf O O O Hf O Hf O Hf Hf O O O O O Hf O Hf O O O O O Hf Hf O Hf Hf O O O O O O O O O O O Mo O O O Mo O Mo O O Sc O O O O Sc O Mo O O O O O O O Mo Mo", "tags": "11110010100100000000010111100001010100101010001010110011000111111111001122212222211122112112121211111212111212122212112122121212122112212111212211111111111111111111111111111", "positions_angstrom": [[7.164, 4.787, 8.915], [0.664, 2.395, 13.605], [3.074, 0.91, 10.566], [0.893, 10.164, 13.337], [0.617, 8.298, 5.577], [5.634, 7.336, 8.258], [5.673, 4.002, 11.381], [6.863, 6.361, 8.707], [0.239, 8.728, 13.739], [8.092, 10.269, 7.653], [0.619, 5.64, 5.713], [4.944, 8.029, 9.526], [3.835, 1.949, 5.087], [0.667, 4.243, 6.543], [4.625, 6.351, 7.432], [8.202, 0.136, 6.059], [4.425, 3.103, 7.328], [7.179, 9.641, 5.247], [0.771, 4.534, 8.141], [8.822, 2.155, 8.287], [4.677, 1.736, 8.167], [5.995, 4.008, 9.776], [8.435, 2.931, 6.921], [2.296, 8.616, 9.494], [4.408, 4.971, 11.643], [3.129, 5.828, 11.217], [0.933, 1.146, 12.628], [1.352, 7.004, 6.173], [7.817, 1.752, 5.936], [5.42, 7.312, 5.085], [9.778, 3.491, 6.221], [10.288, 9.475, 10.012], [3.579, 0.453, 5.73], [10.229, 1.125, 11.544], [2.006, 3.444, 6.11], [3.666, 8.544, 10.364], [9.753, 10.49, 5.578], [1.272, 7.04, 7.806], [3.419, 7.4, 11.476], [5.799, 8.831, 5.652], [3.9, 10.045, 10.917], [2.869, 7.014, 5.624], [7.12, 7.125, 14.34], [7.788, 0.97, 8.702], [6.238, 1.427, 8.491], [0.658, 9.84, 6.075], [8.415, 4.862, 9.963], [2.009, 0.063, 5.52], [0.33, 6.362, 10.186], [0.725, 9.852, 7.684], [8.064, 0.525, 10.203], [7.366, 4.427, 16.881], [3.978, 0.544, 7.308], [3.627, 3.347, 5.932], [0.433, 6.209, 11.809], [1.795, 0.629, 9.623], [5.976, 8.555, 7.245], [4.214, 4.76, 5.334], [7.401, 4.099, 7.444], [1.826, 5.419, 12.122], [0.452, 7.634, 12.561], [3.994, 1.885, 9.658], [8.216, 5.402, 11.493], [1.27, 5.877, 8.946], [9.352, 10.398, 10.953], [2.415, 1.448, 11.959], [1.151, 9.721, 9.197], [5.269, 2.617, 12.16], [4.566, 9.791, 5.169], [4.319, 6.324, 5.829], [8.794, 9.415, 12.062], [2.72, 5.585, 9.649], [6.902, 4.348, 23.383], [9.489, 2.595, 24.482], [4.238, 9.597, 24.474], [2.618, 0.224, 19.935], [9.491, 9.595, 24.479], [8.342, 0.848, 24.907], [5.492, 6.096, 22.898], [2.771, 6.097, 23.094], [1.655, 4.348, 23.385], [8.024, 5.876, 20.726], [1.148, 9.622, 19.334], [0.415, 2.784, 20.617], [9.488, 6.094, 24.481], [5.533, 4.351, 24.858], [9.506, 7.338, 20.692], [1.568, 4.273, 21.227], [0.282, 7.85, 24.848], [8.032, 6.238, 18.75], [3.536, 7.65, 14.234], [1.655, 7.848, 23.378], [6.163, 9.765, 18.877], [8.341, 4.348, 24.909], [3.925, 8.965, 20.013], [0.282, 4.343, 24.855], [3.202, 4.149, 17.677], [0.476, 5.47, 18.707], [4.406, 8.809, 18.089], [5.665, 9.756, 20.818], [2.01, 5.397, 15.18], [6.904, 7.843, 23.379], [6.327, 2.906, 14.883], [2.768, 2.6, 23.098], [6.867, 0.873, 21.288], [2.046, 2.081, 19.204], [9.549, 4.621, 20.803], [0.244, 2.59, 22.899], [5.796, 2.552, 20.816], [8.023, 6.094, 23.087], [6.836, 7.922, 20.925], [5.489, 2.606, 22.898], [6.905, 0.848, 23.38], [2.768, 9.598, 23.086], [10.412, 9.235, 20.772], [5.531, 0.849, 24.846], [3.118, 2.093, 17.502], [7.696, 8.404, 18.828], [8.342, 7.841, 24.907], [9.868, 2.601, 18.938], [8.017, 2.6, 23.093], [3.092, 7.852, 24.905], [5.932, 7.687, 17.535], [4.239, 2.599, 24.484], [10.216, 3.635, 16.274], [1.652, 0.848, 23.38], [1.395, 7.873, 21.33], [3.092, 0.846, 24.905], [3.474, 0.146, 17.972], [0.24, 9.599, 22.894], [5.532, 7.848, 24.85], [1.347, 3.49, 15.053], [9.477, 5.078, 17.574], [3.091, 4.351, 24.915], [4.24, 6.098, 24.483], [0.73, 6.069, 20.61], [5.491, 9.594, 22.891], [8.025, 1.653, 16.765], [9.643, 5.327, 12.27], [6.823, 4.298, 21.258], [0.247, 6.093, 22.901], [5.318, 5.622, 18.926], [0.282, 0.843, 24.853], [8.014, 9.595, 23.097], [9.173, 8.706, 14.297], [9.167, 6.402, 16.207], [4.782, 0.67, 14.26], [4.923, 2.321, 13.999], [4.41, 0.957, 20.714], [3.167, 7.587, 17.045], [6.561, 2.694, 18.872], [3.788, 4.961, 19.219], [4.122, 3.641, 20.382], [6.721, 2.755, 17.089], [0.841, 8.209, 15.181], [7.707, 6.959, 11.612], [6.994, 6.572, 16.274], [1.584, 1.928, 16.327], [3.4, 3.077, 14.621], [4.962, 5.826, 15.697], [10.397, 7.937, 17.955], [10.112, 1.757, 17.213], [10.172, 10.284, 16.625], [3.38, 6.584, 15.524], [1.132, 0.872, 21.267], [8.07, 8.584, 16.802], [2.766, 6.247, 19.821], [6.257, 9.147, 12.852], [7.021, 4.515, 12.141], [8.843, 9.744, 19.655], [5.042, 2.11, 16.839], [7.63, 8.215, 13.021], [9.909, 8.533, 16.449]]}, "structure_after_r2SCAN": {"cell_angstrom": [10.5, 10.5, 30.0], "elements": "Si O Si O O Si Si O Si O O O O Si O Si O O O O Si O Si O O Si Si Si O O O O Si O O Si O O O Si O O O Si O Si O O O O O O O Si Si O O O O O O O Si Si Si O Si O O Si O O Hf Hf Hf Hf Hf O O O Hf Hf O Hf Hf O O O O O O Hf O O O O O O Hf Hf O Hf O O O O O O Hf O O O Hf O Hf O Hf Hf O O O O O Hf O Hf O O O O O Hf Hf O Hf Hf O O O O O O O O O O O Mo O O O Mo O Mo O O Sc O O O O Sc O Mo O O O O O O O Mo Mo", "tags": "11110010100100000000010111100001010100101010001010110011000111111111001122212222211122112112121211111212111212122212112122121212122112212111212211111111111111111111111111111", "positions_angstrom": [[7.181, 4.79, 8.917], [0.871, 2.188, 13.812], [3.09, 0.902, 10.552], [1.065, 10.036, 13.282], [0.617, 8.298, 5.577], [5.634, 7.336, 8.258], [5.731, 3.999, 11.393], [6.863, 6.361, 8.707], [0.401, 8.623, 13.723], [8.092, 10.269, 7.653], [0.619, 5.64, 5.713], [4.94, 8.02, 9.522], [3.835, 1.949, 5.087], [0.667, 4.243, 6.543], [4.625, 6.351, 7.432], [8.202, 0.136, 6.059], [4.425, 3.103, 7.328], [7.179, 9.641, 5.247], [0.771, 4.534, 8.141], [8.822, 2.155, 8.287], [4.677, 1.736, 8.167], [6.037, 3.989, 9.785], [8.435, 2.931, 6.921], [2.284, 8.616, 9.496], [4.449, 4.948, 11.623], [3.17, 5.812, 11.209], [1.03, 1.063, 12.679], [1.352, 7.004, 6.173], [7.817, 1.752, 5.936], [5.42, 7.312, 5.085], [9.778, 3.491, 6.221], [10.294, 9.501, 10.059], [3.579, 0.453, 5.73], [10.263, 1.107, 11.664], [2.006, 3.444, 6.11], [3.66, 8.534, 10.355], [9.753, 10.49, 5.578], [1.272, 7.04, 7.806], [3.427, 7.391, 11.468], [5.799, 8.831, 5.652], [3.919, 10.035, 10.891], [2.869, 7.014, 5.624], [7.528, 6.906, 14.448], [7.788, 0.97, 8.702], [6.238, 1.427, 8.491], [0.658, 9.84, 6.075], [8.444, 4.869, 9.945], [2.009, 0.063, 5.52], [0.356, 6.317, 10.176], [0.725, 9.852, 7.684], [8.108, 0.553, 10.209], [7.757, 4.128, 17.03], [3.978, 0.544, 7.308], [3.627, 3.347, 5.932], [0.473, 6.126, 11.789], [1.806, 0.631, 9.613], [5.976, 8.555, 7.245], [4.214, 4.76, 5.334], [7.401, 4.099, 7.444], [1.88, 5.375, 12.115], [0.436, 7.565, 12.501], [4.006, 1.888, 9.656], [8.288, 5.384, 11.488], [1.297, 5.866, 8.937], [9.359, 10.414, 11.021], [2.456, 1.434, 11.947], [1.139, 9.728, 9.207], [5.416, 2.609, 12.192], [4.566, 9.791, 5.169], [4.319, 6.324, 5.829], [8.761, 9.463, 12.139], [2.752, 5.582, 9.636], [7.375, 3.842, 23.569], [9.962, 2.089, 24.668], [4.712, 9.092, 24.66], [3.087, -0.17, 20.067], [9.964, 9.089, 24.665], [8.815, 0.343, 25.093], [5.966, 5.59, 23.084], [3.244, 5.591, 23.28], [2.128, 3.842, 23.571], [8.401, 5.392, 20.847], [1.67, 9.142, 19.511], [0.879, 2.293, 20.809], [9.961, 5.588, 24.667], [6.006, 3.845, 25.044], [9.942, 6.874, 20.827], [1.987, 3.804, 21.417], [0.755, 7.344, 25.034], [8.553, 5.858, 18.867], [3.901, 7.07, 14.151], [2.128, 7.342, 23.564], [6.664, 9.376, 19.084], [8.814, 3.842, 25.095], [4.39, 8.541, 20.074], [0.755, 3.838, 25.041], [4.17, 3.788, 18.079], [0.938, 5.083, 18.828], [4.939, 8.527, 18.184], [6.082, 9.265, 21.018], [2.385, 5.078, 15.569], [7.377, 7.337, 23.565], [6.71, 2.79, 14.928], [3.241, 2.094, 23.284], [7.332, 0.363, 21.463], [2.55, 1.735, 19.439], [9.976, 4.184, 20.908], [0.717, 2.084, 23.085], [6.284, 2.038, 20.996], [8.496, 5.588, 23.274], [7.31, 7.503, 21.114], [5.962, 2.1, 23.084], [7.378, 0.342, 23.566], [3.241, 9.093, 23.272], [10.932, 8.764, 20.952], [6.004, 0.344, 25.032], [3.637, 1.834, 17.732], [8.173, 7.993, 19.067], [8.815, 7.335, 25.093], [10.325, 2.044, 19.154], [8.49, 2.094, 23.279], [3.565, 7.346, 25.091], [6.382, 7.255, 17.725], [4.712, 2.094, 24.67], [10.566, 3.274, 16.456], [2.126, 0.342, 23.566], [1.855, 7.365, 21.504], [3.565, 0.34, 25.091], [4.006, -0.11, 18.15], [0.714, 9.093, 23.08], [6.006, 7.342, 25.036], [1.706, 3.202, 15.244], [9.931, 4.807, 17.665], [3.564, 3.845, 25.101], [4.713, 5.592, 24.67], [1.157, 5.583, 20.756], [5.964, 9.088, 23.077], [8.379, 1.377, 16.906], [9.714, 5.206, 12.245], [7.362, 3.723, 21.456], [0.72, 5.587, 23.087], [6.07, 5.373, 19.736], [0.755, 0.337, 25.039], [8.488, 9.089, 23.283], [9.389, 8.665, 14.37], [9.64, 6.089, 16.257], [5.182, 0.56, 14.17], [5.287, 2.224, 14.044], [4.852, 0.482, 20.953], [3.695, 7.489, 16.954], [6.752, 2.338, 18.943], [4.526, 4.608, 19.683], [4.627, 3.277, 20.853], [7.052, 2.461, 17.159], [1.14, 8.001, 15.046], [7.865, 6.954, 11.664], [7.458, 6.275, 16.372], [2.082, 1.751, 16.575], [3.731, 2.901, 14.66], [5.397, 5.515, 15.836], [11.252, 7.531, 17.793], [10.505, 1.398, 17.368], [10.632, 9.957, 16.753], [3.814, 6.255, 15.619], [1.598, 0.373, 21.435], [8.612, 8.183, 17.069], [3.277, 5.761, 20.033], [6.375, 8.917, 13.192], [7.068, 4.544, 12.14], [9.395, 9.292, 19.802], [5.436, 1.724, 16.736], [7.832, 8.114, 13.16], [10.409, 8.2, 16.511]]}, "run_times": ["melt and quench of 2 cells with the learned potential PET-MAD, 64 runs (173 atoms): 3,276 to 6,754 s each on 4 vCPUs (AMD EPYC).", "r²SCAN relaxation, 128 runs (173 atoms): 110 to 1,056 s each on 16 vCPUs (AMD EPYC, Intel Xeon).", "HSE06 single point, 4 runs (173 atoms): 512 to 878 s each on 16 vCPUs (AMD EPYC, Intel Xeon)."]}